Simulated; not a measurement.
{"formula": "YPtZn3", "space_group": "Cmcm", "property": "relaxed structure and formation energy", "method": {"name": "r²SCAN", "program": "dft", "known_error": "On alloys and other crystals with few anions or none in our tests, it missed measured formation enthalpies by 0.05 eV per atom and volumes by 1.5% on average. Its competing phases and elements may have used any of our builds. Put on one zero, their energies agreed within 0.13 meV per atom in nine of ten, but about one magnetic run in fifty ended in another state."}, "notes": ["A learned potential took the relaxation's first steps, and DFT finished it. No distortion of lower symmetry was looked for, except any that an order of spins or orbitals brings, so the crystal may be unstable against one.", "The values with spin–orbit coupling rest on a further run, with no atom moved. All the others leave it out.", "The hull is built from a list of measured and predicted phases of these elements, in the same method. Most of those were relaxed by a learned potential and then loosely by DFT, which in a few left the potential's cell as it was.", "In our tests the cohesive energies of 22 transition metals missed by 0.4 eV per atom on average, and a compound carries its elements' errors in proportion.", "The states at the Fermi level are averaged over about 0.1 eV.", "A label such as Zn1 counts that element's sites, in the structure's order.", "The formation energy is relative to hcp Y (ferromagnetic in r²SCAN, unlike the real metal; the moments lower that metal by about 40 meV per Y atom), fcc Pt and hcp Zn.", "Our list of phases has no other structure of this formula, so none was compared."], "values": {"formation_energy_eV_per_atom": -0.63, "energy_above_hull_meV_per_atom": 51, "cohesive_energy_eV_per_atom": 3.47, "band_gap_eV": 0.0, "states_at_fermi_level_per_eV_per_atom": 0.51, "unenhanced_sommerfeld_coefficient_mJ_per_K2_per_mol_of_atoms": 1.2, "density_g_per_cm3": 8.88, "volume_Å3_per_atom": 17.95, "magnetic_order": "none", "formation_energy_with_spin_orbit_eV_per_atom": -0.621, "band_gap_with_spin_orbit_eV": 0.0, "states_at_fermi_level_with_spin_orbit_per_eV_per_atom": 0.5, "dimensions_of_bonding": 3, "is_polar": false, "nearest_neighbours_Å": {"Pt–Zn": 2.5, "Zn–Zn": 2.53, "Y–Pt": 3.02}, "neighbours": {"Y": "4 Pt at 3.02 Å and 12 Zn (4 at 3.08 to 3.09 and 8 at 3.50 to 3.51 Å)", "Pt": "5 Zn (1 at 2.50 and 4 at 2.60 Å) and 4 Y at 3.02 Å", "Zn1": "1 Pt at 2.50 Å, 4 Zn at 2.53 Å and 4 Y (2 at 3.08 and 2 at 3.09 Å)", "Zn2": "6 Zn at 2.53 to 2.85 Å, 2 Pt at 2.60 Å and 4 Y (2 at 3.50 and 2 at 3.51 Å)"}, "shortest_distances_of_other_pairs_Å": {"Y–Y": 3.93}, "lowest_mixture_of_other_formulas": [{"formula": "YPtZn", "space_group": "Pnma", "share_of_atoms": 0.371, "formation_energy_eV_per_atom": -1.04, "structure_is_by_analogy": true}, {"formula": "Y2Zn17", "space_group": "R-3m", "share_of_atoms": 0.362, "formation_energy_eV_per_atom": -0.283, "structure_is_from": "the Materials Project"}, {"formula": "YPt2Zn4", "space_group": "P4_2/mnm", "share_of_atoms": 0.267, "formation_energy_eV_per_atom": -0.72, "structure_is_from": "Alexandria"}], "energy_above_that_mixture_meV_per_atom": 51}, "structure": {"cell": {"a": 5.569, "b": 11.596, "c": 5.558}, "sites": [["Y", "4c", 0, 0.2495, 0.25], ["Pt", "4c", 0, 0.6491, 0.25], ["Zn", "4c", 0, 0.8647, 0.25], ["Zn", "8e", 0.2556, 0, 0]], "relaxed_in": "r²SCAN", "before_relaxation": {"source": "a calculated one from the Alexandria database", "space_group": "Cmcm", "cell": {"a": 5.556, "b": 11.988, "c": 5.54}, "sites": [["Y", "4c", 0, 0.2495, 0.25], ["Pt", "4c", 0, 0.6525, 0.25], ["Zn", "4c", 0, 0.864, 0.25], ["Zn", "8e", 0.2574, 0, 0]]}}, "notes_on_the_results": {"notes": ["No lower state came from starting with parallel or opposed spins."]}, "run_times": {"relaxation_and_ground_state": ["The learned potential PET-MAD, first guess at the structure, which DFT may not use (10 atoms): 10 s on 4 vCPUs (AMD EPYC).", "r²SCAN single point, 9 runs (10 atoms): from 9 s (200 k-points, light settings) to 22 s (200 k-points, spin-polarised, light settings) on 4 vCPUs, summing to 2.0 min.", "r²SCAN single point, 4 runs (20 atoms, spin-polarised, light settings): from 11 s (100 k-points) to 26 s (128 k-points) on 16 vCPUs, summing to 80 s.", "r²SCAN relaxation, 2 runs (10 atoms): 6 s (200 k-points, 5 steps) and 16 s (504 k-points, 6 steps) on 16 vCPUs (AMD EPYC).", "r²SCAN single point with band energies (10 atoms, 256 k-points, bands at 211 k-points): 15 s on 16 vCPUs (Intel Xeon).", "r²SCAN single point with density of states (10 atoms, 162 k-points, 1,296-point k-mesh for the density of states): 8 s on 16 vCPUs (AMD EPYC).", "r²SCAN+SOC single point with density of states (10 atoms, 162 k-points, 1,296-point k-mesh for the density of states): 41 s on 16 vCPUs (AMD EPYC).", "Together these used 53 vCPU-minutes."]}}